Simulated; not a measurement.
{"formula": "Li7NbO6", "space_group": "R3", "property": "Raman spectrum", "method": {"name": "harmonic modes at Γ, from force constants, Born charges and Raman tensors by perturbation theory in r²SCAN, with Placzek's formula for a powder's areas at 532 nm and 300 K, off resonance", "program": "The DFT code, with our own scripts for the modes, their symmetries and their areas", "known_error": "In our tests on 40 insulators, half of 110 measured Raman lines were met within 1.4%, and nine in ten within 7%; the line of largest area was the one that is measured strongest in 8 of 10 crystals (whose spectra we took from memory), and no efficiency was set against a measured one."}, "notes": ["Strongest means of largest area. Widths aren't calculated, and a narrow line may stand taller.", "Only a few kinds of bond are examined in naming a mode's motion, so it may also stretch others.", "Stability away from Γ wasn't calculated.", "The remaining notes are on the crystal's structure and ground state.", "In a wide-gap oxide of Ti, V, Nb, Ta, Mo or W, the gap in r²SCAN is typically 0 to 15% below the measured edge of absorption, by our tests."], "values": {"lines_allowed_by_symmetry": 26, "strongest_line_cm-1": 738, "strongest_line_percent_of_area": 37, "strongest_line_efficiency_1e-9_per_cm_per_sr": 92, "total_efficiency_1e-9_per_cm_per_sr": 250, "lines": [{"frequency_cm-1": 187, "symmetry": "E", "area_percent_of_strongest": 3, "kinetic_energy_and_motion": "O 62%, Li 37%"}, {"frequency_cm-1": 229, "symmetry": "E", "area_percent_of_strongest": 10, "kinetic_energy_and_motion": "Li 44%, Nb 29%, O 27%"}, {"frequency_cm-1": 237, "symmetry": "A", "area_percent_of_strongest": 6, "kinetic_energy_and_motion": "Li 61%, O 20%, Nb 20%"}, {"frequency_cm-1": 266, "symmetry": "E", "area_percent_of_strongest": 5, "kinetic_energy_and_motion": "Li 49%, O 46%"}, {"frequency_cm-1": 287, "symmetry": "E", "area_percent_of_strongest": 1, "kinetic_energy_and_motion": "Li 52%, O 41%"}, {"frequency_cm-1": 304, "symmetry": "A", "area_percent_of_strongest": "<1", "kinetic_energy_and_motion": "O 68%, Nb 19%"}, {"frequency_cm-1": 329, "symmetry": "A", "area_percent_of_strongest": 1, "kinetic_energy_and_motion": "O 68%, Li 31%"}, {"frequency_cm-1": 340, "symmetry": "E", "area_percent_of_strongest": 2, "kinetic_energy_and_motion": "Li 59%, O 37%; stretches Li–O"}, {"frequency_cm-1": 356, "symmetry": "A", "area_percent_of_strongest": 3, "kinetic_energy_and_motion": "O 83%, Li 16%"}, {"frequency_cm-1": 389, "symmetry": "A", "area_percent_of_strongest": 2, "kinetic_energy_and_motion": "Li 76%, O 19%; stretches Li–O"}, {"frequency_cm-1": 391, "symmetry": "E", "area_percent_of_strongest": 8, "kinetic_energy_and_motion": "Li 67%, O 29%"}, {"frequency_cm-1": 425, "symmetry": "E", "area_percent_of_strongest": 10, "kinetic_energy_and_motion": "Li 54%, O 45%; stretches Li–O"}, {"frequency_cm-1": 433, "symmetry": "A", "area_percent_of_strongest": 3, "kinetic_energy_and_motion": "Li 71%, O 25%; stretches Li–O"}, {"frequency_cm-1": 447, "symmetry": "A", "area_percent_of_strongest": 5, "kinetic_energy_and_motion": "Li 54%, O 45%; stretches Li–O"}, {"frequency_cm-1": 452, "symmetry": "E", "area_percent_of_strongest": 16, "kinetic_energy_and_motion": "O 67%, Li 32%"}, {"frequency_cm-1": 483, "symmetry": "E", "area_percent_of_strongest": 11, "kinetic_energy_and_motion": "Li 53%, O 46%; stretches Li–O"}, {"frequency_cm-1": 485, "symmetry": "A", "area_percent_of_strongest": 4, "kinetic_energy_and_motion": "Li 67%, O 30%"}, {"frequency_cm-1": 523, "symmetry": "E", "area_percent_of_strongest": 5, "kinetic_energy_and_motion": "O 65%, Li 35%"}, {"frequency_cm-1": 526, "symmetry": "A", "area_percent_of_strongest": 6, "kinetic_energy_and_motion": "Li 80%, O 19%"}, {"frequency_cm-1": 540, "symmetry": "A", "area_percent_of_strongest": 1, "kinetic_energy_and_motion": "O 66%, Li 32%; stretches Nb–O and Li–O"}, {"frequency_cm-1": 566, "symmetry": "E", "area_percent_of_strongest": 29, "kinetic_energy_and_motion": "O 50%, Li 49%"}, {"frequency_cm-1": 590, "symmetry": "A", "area_percent_of_strongest": 8, "kinetic_energy_and_motion": "Li 92%; stretches Li–O"}, {"frequency_cm-1": 603, "symmetry": "E", "area_percent_of_strongest": 10, "kinetic_energy_and_motion": "Li 62%, O 33%; stretches Li–O"}, {"frequency_cm-1": 624, "symmetry": "A", "area_percent_of_strongest": 3, "kinetic_energy_and_motion": "Li 81%; stretches Li–O"}, {"frequency_cm-1": 643, "symmetry": "E", "area_percent_of_strongest": 15, "kinetic_energy_and_motion": "Li 86%; stretches Li–O"}, {"frequency_cm-1": 738, "symmetry": "A", "area_percent_of_strongest": 100, "kinetic_energy_and_motion": "O 93%; stretches Nb–O and Li–O"}], "optical_modes_by_where_symmetry_allows_them": {"Raman and infrared": "13A + 13E"}, "mean_electronic_permittivity": 3.39}, "structure": {"cell": {"a": 5.516, "c": 14.576}, "sites": [["Li", "3a", 0, 0, 0], ["Li", "9b", 0.0065, 0.3886, 0.4619], ["Li", "9b", 0.0151, 0.7278, 0.5645], ["Nb", "3a", 0, 0, 0.3477], ["O", "9b", 0.0486, 0.6771, 0.095], ["O", "9b", 0.0549, 0.3531, 0.932]], "relaxed_in": "r²SCAN", "starting_structure": "a calculated one from the Materials Project"}, "ground_state": {"method": "r²SCAN", "program": "dft", "energy_above_hull_meV_per_atom": 39, "magnetic_order": "none"}, "notes_on_the_results": {"notes": ["In the vibration at 738 cm⁻¹, with the largest move of an atom taken as 0.1 Å, the first-order changes of length include −0.04 to +0.14 Å for Li–O (1.86 to 2.07 Å long, and changing most at 1.86) and −0.10 to −0.06 Å for Nb–O (1.98 to 2.03 Å long, and changing most at 1.98).", "Polar modes are given at their transverse frequencies, with only the Raman area that is scattered within about 15 cm⁻¹ of those. Their longitudinal and oblique waves scatter at other frequencies, up to 798 cm⁻¹, and are left out of the lines, the total and the shares."]}, "run_times": {"this_property": ["r²SCAN DFPT Γ-point phonons, permittivity and Born charges with their ground state (14 atoms, 4×4×4 k-mesh, further k-points of its own for the field's response): 20 s on 16 vCPUs (AMD EPYC).", "r²SCAN DFPT Raman tensors and χ⁽²⁾ with their ground state (14 atoms, 3×3×3 k-mesh, 5×5×5 k-mesh for the density and further k-points of its own for the field's response): 42 s on 16 vCPUs (AMD EPYC).", "Together these used 17 vCPU-minutes."]}}